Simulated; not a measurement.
{"formula": "Ca2RuN3", "space_group": "Cmce", "property": "orbital make-up of the electronic states", "method": {"name": "r²SCAN, with Löwdin's projections of the states", "program": "our DFT code", "known_error": "In our tests on 61 crystals, our DFT code and VASP agreed within 0.05 eV on a centre and 1 point on a share nine times in ten, but another choice of orbitals often changes a share by 10 to 60% of itself, and typically moves a centre by 0.1 eV, or by 0.3 for an early metal's d and 0.7 for a metal's p."}, "notes": ["Our DFT code projects the states on free atoms' orbitals, made orthogonal by Löwdin's method, and our own script averages over energy, so counts and shares are approximate.", "A shell's centre is the mean energy of the middle 80% of its filled states, over all its element's atoms, and its marks are the means around their 10% and 90% points. Its count includes its share of the bonds, so a formally empty shell has one too.", "What a shell has below the lowest energy that is counted, as in the 2s bands of N, O and F, is left out, so its count can be short.", "Energies are from the Fermi level, and states are counted down to −12 eV. A shell may have gaps between its marks, so its centre is a mean and needn't be a level. Weight in a distant band can pull a mark far out, and the centre too.", "Densities of states are of both spins, and are converged to about 5%, except beside narrow peaks and in dips. Those at the Fermi level are averaged over about 0.1 eV, so beside a steep edge they take in its tail.", "The rest of the states lies in shells that aren't named, such as most elements' outer s, or in no orbital, as between the atoms. Most metals' empty p shells aren't projected on, so their neighbours' counts and shares take in part of that weight.", "The empty d shell of Ca is projected on for the shares, and not for the counts.", "The d shell of Ca is wide enough to take in part of the neighbours' states, so its weight at the Fermi level can be too high."], "caution": "The crystal's structure or ground state is in some doubt; see the notes after the results.", "structure": {"cell": {"a": 5.521, "b": 10.727, "c": 11.76}, "sites": [["Ca", "8f", 0, 0.0456, 0.1441], ["Ca", "8f", 0, 0.1365, 0.5762], ["Ru", "8f", 0, 0.2467, 0.3432], ["N", "8e", 0.25, 0.3006, 0.25], ["N", "8f", 0, 0.0723, 0.362], ["N", "8f", 0, 0.1544, 0.9726]], "relaxed_in": "r²SCAN", "starting_structure": "a calculated one from the Materials Project"}, "values": {"filled_shells": {"Ru 4d": {"electrons_per_atom": 6.1, "centre_eV": -5.04, "lower_mark_eV": -7.2, "upper_mark_eV": -0.6}, "N 2p": {"electrons_per_atom": 4.3, "centre_eV": -4.09, "lower_mark_eV": -6.9, "upper_mark_eV": -1.6}}, "states_at_the_fermi_level_per_eV_per_atom": 0.44, "mean_states_per_eV_per_atom_in_ranges_from_the_fermi_level": {"−1.5 to 0 eV": 0.32, "−0.3 to 0 eV": 0.38, "0 to 0.3 eV": 0.54, "0 to 1.5 eV": 0.41}, "shares_at_the_fermi_level_percent": {"Ru 4d": 42, "N 2p": 36, "Ca 3d": 15, "the rest": 7}, "states_at_the_fermi_level_per_eV_per_atom_of_its_element": {"Ca 3d": 0.2, "Ru 4d": 1.11, "N 2p": 0.32}}, "ground_state": {"method": "r²SCAN", "program": "our DFT code", "energy_above_hull_meV_per_atom": 109, "magnetic_order": "antiferromagnetic", "kind_of_order_is_decided_in_this_method": false}, "notes_on_the_results": {"notes": ["Within 1.5 eV of the Fermi level the density of states, per eV and atom and averaged over about 0.1 eV, is highest (0.65) at +0.75 eV. It stays above half of that from +0.58 to +1.18 eV. Within 1.5 eV of the Fermi level it is lowest (0.091) at the lower end of that range.", "The remaining notes are on the crystal's structure and ground state.", "The magnetic order is undecided, since the lowest states are too close to rank with confidence. DFT often gives a metal weak moments that the real one lacks, so this one's may not be real."]}, "run_times": {"this_property": ["Our DFT code, r²SCAN single point with density of states, 2 runs (48 atoms, 84 k-points, 432-point k-mesh for the density of states, spin-polarised): 7.8 to 10 min each on 16 vCPUs (Intel Xeon).", "Of these, the runs added for the analysis of the shells (methods run: r²SCAN) used 2.8 vCPU-hours.", "Of these, the runs added for the analysis of the Fermi level (methods run: r²SCAN) used 2.1 vCPU-hours.", "A calculation may also rest on runs that weren't added for it."]}}